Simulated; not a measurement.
{"formula": "Eu2O2(CO3)", "space_group": "Cmcm", "property": "effective masses", "method": {"name": "r²SCAN without spin–orbit coupling or phonons, as the bare bands' conductivity masses, averaged over each edge's carriers at 300 K", "program": "The DFT code and BoltzTraP2 26.3.1"}, "notes": ["A carrier's mass is the harmonic mean over directions.", "The distance to the next band is the least at one k-point, among the states within 0.1 eV of the edge.", "A density-of-states mass is that of one band with both spins which would hold as many carriers.", "Spin–orbit coupling on its heavy atoms can change the masses markedly.", "The moments are held in their order, which a real crystal may have lost at 300 K. Another order, even of nearly the same energy, can halve or double a heavy mass.", "The remaining notes are on the crystal's structure and ground state.", "r²SCAN puts Eu's filled 4f levels too high, which narrows the gap of a compound of divalent Eu or closes it, and its volume can be 5% too small. It also binds trivalent Eu too weakly, by about 0.6 eV for each Eu atom beyond its usual error, in our test against measurement.", "Beside the open 4f shell of trivalent Ce, Eu or Yb, the gap in r²SCAN usually opens at the 4f levels, and was 4 to 8 times too narrow in our tests on five oxides.", "r²SCAN can choose the wrong magnetic order, or give one to a crystal that really has none."], "caution": "Some of these results are doubtful; see the notes after them.", "structure": {"cell": {"a": 3.885, "b": 6.925, "c": 15.329}, "sites": [["Eu", "8f", 0, 0.1673, 0.094], ["C", "4c", 0, 0.4224, 0.25], ["O", "4c", 0, 0.2382, 0.25], ["O", "8f", 0, 0.1648, 0.5563], ["O", "8f", 0, 0.4909, 0.6758]], "relaxed_in": "r²SCAN", "starting_structure": "a calculated one, made by putting other elements into a structure from the Materials Project or the Crystallography Open Database and relaxing it with the learned potential PET-OMat"}, "values": {"electron_mass_mₑ": 11, "electron_masses_by_direction_mₑ": {"along c": 8.3, "along b": 10, "along a": 15}, "electron_density_of_states_mass_mₑ": 5.0, "effective_density_of_conduction_states_at_300_K_per_cm3": 2.8e+20, "conduction_bottom_at": "Γ", "distance_to_the_next_conduction_band_of_its_spin_eV": 0.0, "distance_to_the_conduction_bottom_of_the_other_spin_eV": 3.92, "hole_mass_mₑ": 4.3, "hole_masses_by_direction_mₑ": {"along c": 2.8, "along b": 5.4, "along a": 6.5}, "hole_density_of_states_mass_mₑ": 2.6, "effective_density_of_valence_states_at_300_K_per_cm3": 1e+20, "valence_top_at": "Γ", "distance_to_the_next_valence_band_of_its_spin_eV": 0.0, "distance_to_the_valence_top_of_the_other_spin_eV": 0.78}, "ground_state": {"method": "r²SCAN", "program": "dft", "energy_above_hull_meV_per_atom": 0, "magnetic_order": "ferromagnetic", "kind_of_order_is_decided_in_this_method": false}, "notes_on_the_results": {"notes": ["The gap of these bands, 0.31 eV, is well under HSE06's, 3.27, so their edges may be other states than the real ones, or have other shapes.", "The interpolation failed our checks on a uniform k-mesh of 324 points, so these masses are from one of 720, with any finer points near the band edges.", "The remaining notes are on the crystal's structure and ground state.", "Its Eu has a moment of about 6 μB, which marks it as trivalent, or nearly so. The real trivalent ion has no moment in its ground state, since its orbital moment, which is left out here, cancels its spin. r²SCAN also puts its one empty majority-spin 4f level at or just above the Fermi level, which closes any real gap or makes it far too narrow.", "The magnetic order is undecided, since the lowest states are too close to rank with confidence.", "The gap depends on the order: in r²SCAN and on the same k-points, another state, with opposed spins and no net moment, has a gap that is 0.11 eV wider."], "on_the_method": {"known_error": "We have no test on magnets or on bands as narrow as its electrons' and holes', whose masses depend strongly on the functional, and whose real carriers often hop as small polarons."}}, "run_times": {"this_property": ["r²SCAN single point with band energies, 10 runs (16 atoms, 192 k-points, spin-polarised): from 16 s (bands at 68 k-points) to 44 s (bands at 320 k-points) on 16 vCPUs, summing to 4.7 min.", "BoltzTraP2, band interpolation and Boltzmann transport (16 atoms, 12 bands, 103 irreducible k-points): 8 s on 4 vCPUs (Intel Xeon).", "BoltzTraP2, band interpolation and Boltzmann transport (16 atoms, 12 bands, 898 irreducible k-points): 73 s on 32 vCPUs (AMD EPYC).", "Together these used 1.9 vCPU-hours."]}}